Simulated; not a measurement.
{"formula": "Sc4PdGa2Al", "space_group": "R-3m", "property": "optical response and colour of a metal", "method": {"name": "r²SCAN", "program": "dft", "known_error": "In our tests on 21 metals, its reflectance near 633 nm missed the measured one by 4 percentage points in the median, but by 19 to 28 in copper, TiN and AuAl₂, and in an earlier test by 38 in VN."}, "notes": ["The spectrum is that of independent particles, without local fields or spin–orbit coupling. The free electrons' damping isn't calculated, but taken as 0.1 eV. The transitions between bands are smeared by 0.1 eV, and their lifetimes, which would smooth peaks and dips, are left out.", "A reflectance is a flat surface's at normal incidence, and the colour is that of its mirror reflection in daylight. They and ε are means over polarisations. The film is free-standing and has that mean ε, and the sunlight is AM1.5G. The sphere is far smaller than the wavelength, and a value for a range is a mean over photon energy.", "The lowest plasmon is taken as the first energy at which ε₁ rises through zero with an ε₂ under 2, or under 5 if that zero is sharp. The strongest peak of energy loss can lie far higher. Over 8 eV ε₁ often grazes zero, so the plasmon can be many eV wide, and another zero could have counted. Its energy hasn't been tested against measurement."], "structure": {"cell": {"a": 4.727, "c": 23.198}, "sites": [["Sc", "6c", 0, 0, 0.1219], ["Sc", "6c", 0, 0, 0.3725], ["Pd", "3a", 0, 0, 0], ["Ga", "6c", 0, 0, 0.2491], ["Al", "3b", 0, 0, 0.5]], "relaxed_in": "r²SCAN", "starting_structure": "a calculated one from the Alexandria database"}, "values": {"unscreened_plasma_energy_of_free_electrons_eV": 3.41, "least_unscreened_plasma_energy_over_polarisations_eV": 3.29, "polarisation_of_plasmon_and_onset": "none, as they are those of the mean ε", "lowest_plasmon_eV": 13.56, "interband_onset_eV": null, "reflectance_percent": {"450 nm": 46, "550 nm": 50, "633 nm": 51, "650 nm": 51}, "permittivity_at_633_nm": {"ε1": 1.7, "ε2": 18}, "interband_ε2": {"0.5 eV": 41, "0.75 eV": 28, "1 eV": 28, "1.25 eV": 23, "1.5 eV": 23, "2 eV": 18, "3 eV": 14, "5 eV": 11}, "colour_CIELAB": {"L*": 76, "a*": 0, "b*": 4, "C*": 4}, "sunlight_absorbed_by_an_opaque_piece_percent": 47, "daylight_through_a_10_nm_film_percent": 27, "width_of_hyperbolic_range_eV": 0.0, "absorption_of_a_small_sphere_in_water_um2_per_um3": {"400 to 700 nm": 16, "700 to 1350 nm": 5.7}, "mean_interband_ε2_from_800_to_2500_nm": 27}, "ground_state": {"method": "r²SCAN", "program": "dft", "energy_above_hull_meV_per_atom": 80, "magnetic_order": "none"}, "notes_on_the_results": {"notes": ["The free electrons' plasma energy is 3.41 eV (3.5 across c and 3.3 along c). The mean ε₁ first rises through zero at 0.80 eV, but with an ε₂ of 31 that is too damped to count as a plasmon. The lowest zero that is sharp, or has little loss, is the plasmon at 13.56 eV.", "The mean ε₂ of the transitions between bands is already over 1 at 0.3 eV, the lowest energy that is looked at, so no onset is given. A clear window, in which it stays under 1 just above the plasmon, is looked for only where the plasmon lies under 5 eV.", "At 633 nm, by axis, ε is 2.7 + 18i across c and −0.30 + 19i along c. Depending on the polarisation, it reflects 50% across c and 53% along c, a contrast of 4 points by the unrounded values.", "The absorption of a small sphere of it in water has no strong, clear peak between 0.5 and 5 eV, but rises to 49 μm² per μm³ by 5 eV. The sphere's plasmon needs ε₁ near −3.5 and a small ε₂.", "From 1.91 eV to 2.45 eV, ε₁ is negative for one polarisation and positive for another, and that is the widest of several such stretches. But to count as hyperbolic it has to be larger in size than ε₂ in both, and no such range is 0.05 eV wide. Within that stretch it comes nearest at 2.32 eV, where ε is 0.76 + 17i across c and −0.54 + 15i along c."]}, "run_times": {"this_property": ["r²SCAN single point with independent-particle optics (8 atoms, 500 k-points, 116 bands, k·p interpolation between the k-points): 52 s on 4 vCPUs (AMD EPYC)."]}}